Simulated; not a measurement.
{"film": "amorphous Ga–Zn oxide (Ga:Zn = 5:1)", "defect": "a proton", "series": "Protons in whole cells of amorphous In–Ga–Zn oxides, from film to film", "method": "Plane-wave PAW DFT in our DFT code, at the one k-point (¼, ¼, ¼) and at the film's own fixed lattice. r²SCAN found the structures, with the middle of a smooth cutoff at 330 eV in the searches and then at 540 eV. HSE06, DD-PBE0 and HISS are single points at those structures, at 510 eV. DD-PBE0 has 1/ε∞ = 0.309 of exact exchange, by the film's calculated ε∞, and HISS is a double range-separated hybrid. An even number of electrons was relaxed without spin, and then tested for a lower magnetic state in r²SCAN, but not in the hybrids. \"HSE06, relaxed\" has each structure converged again in HSE06. The search alone was at the k-point (½, ½, ½). A site is named by the metals about its O in the perfect film. The proton was relaxed from three starts on every O, and from more on the lower ones, with no anneal of the film. The hydride was relaxed in holes throughout the cell, and again about the lowest. A minimum or a hop wasn't kept if its atoms that move over 0.5 Å are 20 or more, and form a chain across the cell, and so join their own images. A glass can relax for good when it's disturbed. So at low or limiting minima the defect was undone and the film relaxed, and any gain of over 0.05 eV was added back there, and at each minimum that is nearer to that film than to the first. That test can miss a gain, so a low site may still owe some of its depth to one. It can also find a gain that a form hadn't taken, which puts that form too high. H⁻ was also searched at a few single sites of the same cell, at (¼, ¼, ¼) and with its hops. The lowest of those forms count too where, after tests for a chain and for a gain, they lie clearly under the others in r²SCAN or in a hybrid's single point. At −1, H was also searched throughout the cell as a hydroxyl beside two electrons that metals trap, mostly by drawing two metals together as the O between them made way. That search was at (¼, ¼, ¼), and passed over any form whose undoing left the glass itself lower. Each such form has its own correction for images. It had no hops, so how fast it arises is unknown. The table's energies are r²SCAN single points at 540 eV on the search's structures. An O's lowest minimum may also be one that the search for hops came upon, and the low sites were searched hardest. The cell's lowest were relaxed again at 540 eV. A linear fit of ours, of the hybrids' energies to interatomic distances, then picked any further minima of charge +1 that a hybrid might put under the lowest, and up to three of those were converged too. One was passed over if it lay in another relaxed film, or if its own or a neighbour's undoing showed a gain in r²SCAN, or by that fit one of over half its depth in a hybrid. No value is the fit's. A formation energy has the Fermi level at the same method's conduction edge, with the atoms at rest, counts O from ½O₂ and H from ½H₂, and has Kumagai and Oba's correction for a charge's images, as the mean over the cell's converged structures at that charge. The level is the Fermi level at which the lowest forms that were found at the two charges tie, wherever they lie in the cell. It's counted from that edge, so one in the gap is negative. Lengths, charges and harmonic wavenumbers are r²SCAN's. In, Ga and Zn count as bonded to O within 2.65, 2.35 and 2.5 Å, and to H within 2.45, 2.2 and 2.25. A bond to O is broken or made if it passes that by 0.15 Å on both sides.", "film's_making": "The film is modelled by 8 cubic, periodic and stoichiometric cells of 174 atoms, with no surface and no hydrogen of their own. A learned potential cooled each from a melt, at 10 K/ps from 1,900 to 700 K, at no pressure. r²SCAN relaxed the cells to zero pressure, though a cube keeps a shear stress of about 1 GPa, and aged them: it put a vacancy (neutral, and +2) or a proton at each O, or a hydride beside each metal atom, relaxed, undid that and relaxed again, and kept any form that was over 0.04 eV lower with no O–O or metal–metal bond. A wider search can still find lower ones. A sputtered or ALD film isn't made so, and its structure may differ.", "known_errors": "In six cells of different compositions, r²SCAN's search for the proton went on with more starts at every O and about 70% more hops, which lowered the lowest site in one, by 0.06 eV. An anneal by a learned potential, of 32 ps at up to 900 K, then led to a deeper site in two, by 0.12 and 0.18 eV (9 and 15% of the long-range barrier), or in all six, by up to 0.5, if changes that span the cell count. None of those cells was of lowered density. Some of a site's depth in a hybrid may be a gain of the film's that r²SCAN lacks. The remaining tests were of defects at single sites in such films. Forms in five compositions were relaxed again in cells eight times as large, in r²SCAN at the lower cutoff and with no new search. Some bare vacancies then gave their electrons to the band, and fell by 0.4 to 1.5 eV (30% of r²SCAN's gap or more), so the small cell can hold forms that a film wouldn't. They were all three neutral ones whose filled level lay within 0.3 eV of the conduction edge, three of 13 from there to 0.7, and seven of nine at +1 within 0.6, but none of 13 deeper forms. With electrons kept at the defect, 39 levels moved by 0.05 eV (root mean square; 4% of that gap), and 81 formation energies by 0.06, but 20 others, in which more than five atoms move over 0.5 Å, by 0.18 (15%). At the same structures, 16 r²SCAN levels differed in VASP by 0.04 eV, and 40 formation energies by 0.07 (root mean squares; 3 and 5% of the gap). From each method's conduction edge, 29 levels lay on average 0.57 eV higher in r²SCAN than in the RPA with G₀W₀'s edge, and 0.40 higher in HSE06 (19 and 14% of G₀W₀'s gap). DD-PBE0's and HISS's differed from the RPA's by 2 and 5% of it (root mean squares), though their gaps are 17% wider. Those tests were made before the hydroxyl was searched at −1. With about twice the starts its energy stayed within 0.05 eV at 17 of 24 sites, fell at six, by up to 0.3 eV (about 25% of r²SCAN's gap), and rose at one, by 0.4. A site then also starts from the whole cell's other minima, which lowered about one in eight, by a median of 0.3 eV and up to 1.2. Others may be missed by as much. In cells eight times as large, 20 forms with two electrons trapped beside one H were relaxed again too. Five of the nine whose filled level lay over r²SCAN's conduction edge or within 0.3 eV of it gave them to the band, but none of 11 deeper ones. With their electrons kept, their levels moved by 0.05 eV (root mean square; 3% of r²SCAN's gap). With the hydroxyl, 13 r²SCAN levels differed in VASP by 0.02 eV (2% of the gap), and 11 lay on average 0.57 eV over the RPA's, HSE06's 0.36 over, DD-PBE0's 0.04 under and HISS's 0.06 over (19, 12, 1 and 2% of G₀W₀'s gap). The correction for images puts its whole charge at the H, which by a model of two point charges lowers its level by about 0.02 eV.", "lab_check": "We found no measured thermodynamic level or formation energy of this defect in an amorphous film, so those and their trends with composition are unchecked. r²SCAN and HSE06 make H a shallow donor in crystalline ZnO, In₂O₃ and β-Ga₂O₃, as H or muonium is observed to be, while DD-PBE0 and HISS put its (+1/−1) level 0.3 eV under β-Ga₂O₃'s conduction edge. In dense amorphous InGaZnO₄ each method makes the lowest H⁺ stabler than the lowest H⁻ up to the conduction edge, in all eight cells, and in HSE06 no neutral atom was stable at any of 58 sites, as measured carriers and muons imply. A hydroxyl beside two trapped electrons, which was searched after that check, is stabler than the cell's lowest H⁺ at the edge in one of them in DD-PBE0 and HISS, and in none in r²SCAN or HSE06. With no bar set, H⁻'s filled level there (at the 50 or so sites where it stood out from the valence band) was on average 27% shallower in HSE06 than a measured state that grows with H but may be OH's, and 3 to 6% deeper in HISS and DD-PBE0. Five of hydrogen's harmonic wavenumbers in crystalline ZnO and In₂O₃ were 5.3% from measured ones in r²SCAN (root mean square, with the stretches' anharmonicity taken out), which just misses our bar of 5%. HSE06's gap of amorphous InGaZnO₄ is 21% under measured ones, and DD-PBE0's and HISS's are 8 to 9% over.", "cell": {"name": "cell 7", "atoms": "Ga60 Zn12 O102", "side_Å": 12.86, "film's_density_g/cm³": 5.2, "defects_per_cm³": "5e+20"}, "table_in_r²SCAN": {"columns": "the O and its metals; and at its lowest minimum, H's distances to that O and to the next in Å, the furthest move of an atom of the film in Å, and the energy. Energies are in eV, over the table's lowest.", "rows": ["72 Ga3 0.985 1.68 0.5 0.42", "73 Ga3 1.009 1.59 1.8 0.14", "74 Ga3 0.989 2.11 0.7 1.35", "75 Ga3 0.973 2.40 1.2 0.46", "76 Ga3 0.991 1.72 0.4 1.22", "77 Ga3 1.028 1.52 0.8 0.58", "78 Ga2Zn 1.010 1.61 0.4 0.53", "79 Ga2Zn 0.987 2.21 0.4 1.12", "80 Ga3 1.028 1.56 0.5 0.69", "81 Ga2Zn 0.970 2.45 0.8 0.27", "82 Ga3 0.975 2.27 0.4 0.90", "83 Ga2Zn 1.055 1.46 0.4 0.65", "84 Ga2Zn 1.060 1.43 1.2 0.60", "85 Ga2Zn 0.994 1.93 0.2 0.62", "86 Ga3Zn 0.997 1.84 1.1 1.17", "87 Ga2Zn 0.984 1.82 0.4 0.32", "88 Ga2Zn 0.998 1.90 0.4 1.01", "89 Ga2Zn 0.998 1.81 0.8 0.23", "90 GaZn2 0.975 2.24 0.9 0.51", "91 Ga3 1.035 1.54 0.9 1.17", "92 Ga3Zn 0.993 1.71 0.8 0.51", "93 Ga3 1.047 1.59 1.0 1.37", "94 Ga2Zn 0.984 1.82 0.2 0.92", "95 Ga2Zn 0.973 1.94 1.0 0.16", "96 Ga3Zn 0.977 2.04 0.5 0.54", "97 Ga3 1.003 1.80 0.2 0.56", "98 Ga2Zn 0.972 2.28 1.4 0.83", "99 Ga3 1.006 1.61 0.8 0.19", "100 Ga2Zn 1.024 1.46 0.7 0.92", "101 Ga3 1.054 1.37 1.9 0.32", "102 Ga3 1.070 1.34 0.8 0.44", "103 Ga3 1.024 1.68 0.7 0.60", "104 Ga3Zn 0.998 1.69 1.9 0.73", "105 Ga3 0.976 2.04 1.2 0.02", "106 Ga3 0.985 2.08 0.6 0.94", "107 Ga3 0.968 2.31 0.2 1.37", "108 Ga3 1.001 1.52 0.3 0.70", "109 Ga2Zn 1.009 1.62 1.2 0.44", "110 Ga2Zn 1.004 1.56 0.9 0.30", "111 Ga3Zn 0.969 2.37 0.9 0.67", "112 Ga3 0.967 2.27 0.7 0.64", "113 GaZn2 0.980 1.84 0.6 0.31", "114 Ga2Zn 1.049 1.50 0.8 1.06", "115 Ga3 0.969 2.19 0.3 0.55", "116 Ga2Zn 0.992 1.83 0.6 0.43", "117 Ga2Zn 1.044 1.46 0.7 0.27", "118 Ga2Zn 1.087 1.38 0.5 0.24", "119 Ga3 0.988 1.83 0.6 1.00", "120 Ga2Zn 0.987 1.96 0.7 0.87", "121 Ga2 1.010 1.57 0.3 0.18", "122 Ga3 0.975 2.55 0.2 1.30", "123 Ga2Zn 0.975 2.42 0.2 1.22", "124 Ga3 0.981 1.89 0.9 0.63", "125 Ga2Zn 0.972 2.23 1.9 0.21", "126 Ga3 1.015 1.55 0.3 0.32", "127 Ga3 1.017 1.52 0.8 1.00", "128 Ga4 0.991 1.62 0.4 1.23", "129 Ga3 0.974 2.40 0.4 1.07", "130 Ga3 0.984 1.97 0.9 0.14", "131 Ga2Zn 1.004 1.75 0.6 0.93", "132 Ga3 0.978 2.12 0.9 0.73", "133 Ga3 0.979 2.66 0.2 1.54", "134 Ga3Zn 0.987 2.09 0.8 1.29", "135 Ga3 1.000 1.59 0.4 0.00", "136 Ga2Zn 0.994 1.79 0.7 0.77", "137 Ga3 0.982 1.76 0.3 0.75", "138 Ga2Zn 1.017 1.67 0.5 0.59", "139 Ga2Zn 0.995 1.80 0.4 0.54", "140 Ga2Zn 0.990 1.60 0.6 0.53", "141 Ga2Zn 0.977 1.91 0.4 0.34", "142 Ga2Zn 0.979 1.83 0.5 0.20", "143 Ga2Zn 0.969 2.41 0.5 0.09", "144 Ga3 0.978 1.90 0.9 0.28", "145 Ga3 0.983 2.17 0.3 1.54", "146 Ga3 0.983 1.76 0.7 0.60", "147 Ga3 1.036 1.50 0.8 1.12", "148 Ga3 0.991 1.83 1.6 0.29", "149 Ga2Zn 0.981 2.13 0.3 0.93", "150 Ga3 0.971 2.49 0.4 0.33", "151 Ga2Zn 0.983 1.84 0.5 0.27", "152 Ga2Zn2 1.003 1.60 1.5 0.20", "154 Ga3Zn 0.980 2.17 0.5 1.03", "155 Ga3 0.982 1.87 0.3 0.42", "156 Ga3 0.976 2.24 0.1 0.74", "157 Ga3 0.992 1.80 0.3 0.41", "158 Ga3 1.013 1.68 1.6 0.51", "159 Ga3 0.975 1.90 0.9 0.57", "160 Ga3 0.976 1.91 0.6 0.68", "161 Ga2Zn 0.972 2.17 0.7 0.77", "162 Ga3 0.996 1.69 0.9 0.59", "163 Ga2Zn 0.994 1.83 0.4 0.27", "164 Ga2Zn 0.994 1.84 0.4 0.59", "165 Ga3 0.996 1.74 0.3 0.87", "166 Ga3 0.973 2.29 0.3 1.13", "167 Ga2Zn 1.000 1.64 0.5 0.53", "168 Ga3 0.973 2.06 0.8 0.56", "169 Ga2Zn 0.976 2.45 0.3 0.90", "170 Ga2Zn 0.995 1.58 0.9 0.63", "171 Ga2Zn 0.981 2.07 0.3 1.16", "172 Ga3 0.969 2.39 0.2 0.41"], "mean_eV": 0.66, "standard_deviation_eV": 0.37, "mean_by_metals_eV": {"Ga2Zn": "0.60 at 39 sites", "Ga3": "0.70 at 49 sites", "Ga3Zn": "0.85 at 7 sites"}}, "O_on_which_no_minimum_was_kept": {"Ga3": 2}, "cell's_gap_eV": {"r²SCAN": 2.26, "HSE06": 3.5, "DD-PBE0": 4.81, "HISS": 4.45, "HSE06, relaxed": 3.53}, "lowest_at_charge_+1": [{"site": "O 135 (Ga3)", "its_metals_in_the_perfect_film_(and_how_many_O_each_has)": "Ga at 1.89 Å (4 O), Ga at 1.95 Å (5 O), Ga at 1.98 Å (6 O)", "hydrogen_is": "a hydroxyl", "hydrogen": [{"nearest_O_Å": 1.0, "next_O_Å": 1.59, "between_those_O_Å": 2.58, "nearest_O's_metals": "Ga at 2.00 Å (5 O), Ga at 2.03 Å (5 O), Ga at 2.08 Å (6 O)", "Bader_charge_e": 0.64}], "H's_wavenumbers_cm⁻¹": [2975, 1115, 1072], "film's_change": {"furthest_move": "Ga by 0.37 Å", "bonds_made": "1 Ga–O"}, "atoms_within_3.5_Å_xyz": "H 0.00 0.00 0.00; O 0.34 -0.11 0.93; O -0.76 -0.01 -1.40; Ga -2.34 -0.49 -0.57; O -2.34 0.39 1.10; Ga 1.49 -1.66 1.45; Ga -0.88 -0.37 2.53; Zn 0.46 -1.24 -2.37; Ga 1.28 1.48 1.90; O 2.23 -0.37 -1.62; Ga -0.76 1.73 -2.19; O 0.43 -2.89 0.35; O 0.16 2.81 1.02; Zn -1.72 2.34 0.81; O 0.93 2.33 -1.71; Ga 2.46 1.37 -1.24; O 2.70 1.81 0.52; O 2.36 -0.26 2.31; O -2.49 -2.18 0.23; O 0.14 -1.91 2.77; O -0.16 1.12 3.28; O -1.95 2.66 -1.13", "formation_energy_eV": {"r²SCAN": -0.35, "HSE06": -0.05, "DD-PBE0": 0.5, "HISS": 0.39, "HSE06, relaxed": -0.02}}, {"site": "O 105 (Ga3)", "its_metals_in_the_perfect_film_(and_how_many_O_each_has)": "Ga at 1.83 Å (4 O), Ga at 1.94 Å (5 O), Ga at 2.08 Å (5 O)", "hydrogen_is": "a hydroxyl", "hydrogen": [{"nearest_O_Å": 0.976, "next_O_Å": 2.04, "between_those_O_Å": 3.0, "nearest_O's_metals": "Ga at 1.89 Å (4 O), Ga at 1.94 Å (5 O)", "Bader_charge_e": 0.63}], "H's_wavenumbers_cm⁻¹": [3533, 1126, 538], "film's_change": {"furthest_move": "O by 1.17 Å", "move_over_0.5_Å": "4 O", "bonds_broken": "3 Ga–O"}, "atoms_within_3.5_Å_xyz": "H 0.00 0.00 0.00; O 0.20 -0.04 -0.95; O -0.83 -0.01 1.86; Ga -0.94 1.13 -2.00; Ga 1.35 -1.41 -1.56; O 2.02 0.03 1.62; O -1.97 1.76 -0.33; Ga 0.68 -0.98 2.47; O -1.41 -2.41 -0.34; Ga -2.57 -0.64 1.49; O 2.35 -2.09 -0.10; O -2.22 -0.13 -2.58; O 1.95 2.33 -1.59; Ga -2.65 -1.63 -1.48; O -3.45 -0.54 -0.18", "formation_energy_eV": {"r²SCAN": -0.33, "HSE06": -0.11, "DD-PBE0": 0.38, "HISS": 0.07, "HSE06, relaxed": -0.08}}], "lowest_H⁻_at_charge_−1,_from_174_starts": [{"hydrogen_is": "H on metal", "hydrogen": [{"nearest_O_Å": 2.445, "its_metals": "Ga at 1.68 Å (4 O), Ga at 1.81 Å (4 O)", "Bader_charge_e": -0.47}], "H's_wavenumbers_cm⁻¹": [1535, 984, 851], "film's_change": {"furthest_move": "O by 1.53 Å", "move_over_0.5_Å": "1 O and 1 Ga", "bonds_broken": "2 Ga–O", "bonds_made": "1 Ga–O"}, "atoms_within_3.5_Å_xyz": "H 0.00 0.00 0.00; Ga -1.38 0.97 -0.04; Ga 1.53 0.00 -0.97; O 2.19 0.94 0.54; O 0.38 -0.61 -2.34; O -2.18 -0.43 -1.18; O -0.47 2.37 0.83; Ga -1.05 -1.72 -1.90; Ga 1.25 2.38 1.29; O -2.72 0.60 1.22; O -0.52 -0.34 2.99; O 2.74 -1.43 -0.79; O -0.85 -3.04 -0.59; O 1.93 1.41 -2.17; O 1.09 -2.74 1.77", "formation_energy_eV": {"r²SCAN": 0.59, "HSE06": 0.48, "DD-PBE0": -0.03, "HISS": 0.25, "HSE06, relaxed": 0.45}, "notes": ["It came from the search at a single site, whose runs are in that one's record.", "The film doesn't go back once this form is undone, but in r²SCAN stays 0.45 eV over where it began, which could hide a gain of its own."]}, {"hydrogen_is": "H on metal", "hydrogen": [{"nearest_O_Å": 2.38, "its_metals": "Ga at 1.60 Å (4 O)", "Bader_charge_e": -0.49}], "H's_wavenumbers_cm⁻¹": [1811, 944, 698], "film's_change": {"furthest_move": "Ga by 0.62 Å", "move_over_0.5_Å": "1 Ga", "bonds_broken": "1 Ga–O"}, "atoms_within_3.5_Å_xyz": "H 0.00 0.00 0.00; Ga 0.25 1.31 -0.88; Ga -1.47 -1.14 1.23; Ga 1.21 0.53 1.88; O -0.50 0.09 2.32; O -1.34 -1.93 -0.44; O 1.47 1.89 0.67; O 1.54 -1.94 -0.76; O -1.08 0.85 -2.24; O 1.70 0.81 -1.99; O -1.09 2.55 -0.36; Ga -1.80 -0.88 -2.10; O -2.82 0.12 1.51; Ga 2.33 -0.90 -2.05; O 2.32 -0.95 2.05; Ga -0.02 -2.98 -1.36; O -0.24 -1.72 -2.81; Ga 2.52 -2.27 0.74", "formation_energy_eV": {"r²SCAN": 0.75, "HSE06": 0.54, "DD-PBE0": 0.0, "HISS": 0.2, "HSE06, relaxed": 0.51}}, {"hydrogen_is": "H on metal", "hydrogen": [{"nearest_O_Å": 2.54, "its_metals": "Ga at 1.62 Å (4 O)", "Bader_charge_e": -0.46}], "H's_wavenumbers_cm⁻¹": [1669, 883, 632], "film's_change": {"furthest_move": "O by 1.25 Å", "move_over_0.5_Å": "1 O", "bonds_broken": "1 Zn–O", "bonds_made": "1 Ga–O"}, "atoms_within_3.5_Å_xyz": "H 0.00 0.00 0.00; Ga 1.22 -0.75 -0.75; O 2.05 -1.15 0.96; O 0.17 -0.90 -2.38; Zn -0.61 0.92 -2.37; O 0.34 2.35 -1.23; Ga 1.76 2.02 -0.08; O 1.55 1.49 1.68; Ga 1.22 -0.35 2.43; O 2.50 0.65 -1.08; Zn -2.05 -1.52 -1.31; O -2.34 0.36 -1.74; O -1.26 -2.74 -0.05; O -0.53 0.44 2.98; Ga -2.02 1.14 2.09; O -3.09 0.11 1.01; Zn 0.52 -3.31 0.14; O 1.98 -2.52 -1.09", "formation_energy_eV": {"r²SCAN": 0.78, "HSE06": 0.63, "DD-PBE0": 0.1, "HISS": 0.35, "HSE06, relaxed": 0.6}}], "level_(+1/−1)_with_H⁻_alone_at_−1,_from_the_conduction_edge_eV": {"r²SCAN": 0.47, "HSE06": 0.29, "DD-PBE0": -0.21, "HISS": 0.06, "HSE06, relaxed": 0.26}, "methods_agree_on_its_sign": false, "lowest_hydroxyls_beside_two_trapped_electrons_at_charge_−1,_from_342_starts": [{"hydrogen_is": "a hydroxyl", "hydrogen": [{"nearest_O_Å": 0.975, "next_O_Å": 2.02, "between_those_O_Å": 2.91, "nearest_O's_metals": "Ga at 1.96 Å (5 O), Ga at 1.97 Å (5 O)", "Bader_charge_e": 0.6}], "trapped_electrons": {"of_the_highest_filled_level": "Ga with 3 O has 18% (and gains 0.66 e), Ga with 3 O has 15% (and gains 0.57 e)", "closest_of_those_metals": "Ga–Ga at 2.48 Å, against 3.15 in the perfect film"}, "H's_wavenumbers_cm⁻¹": [3546, 1003, 744], "film's_change": {"furthest_move": "O by 2.78 Å", "move_over_0.5_Å": "2 O and 1 Ga", "bonds_broken": "5 Ga–O", "bonds_made": "3 Ga–O and 1 Zn–O"}, "atoms_within_3.5_Å_xyz": "H 0.00 0.00 0.00; O 0.20 0.95 -0.03; O -0.69 -1.69 -0.88; O 1.11 -1.38 1.44; Ga 1.63 1.23 -1.35; Ga -1.02 -0.45 -2.27; Ga -1.31 2.16 -0.34; Ga -0.01 -0.53 2.64; O -2.13 0.85 -1.46; O -1.80 -0.93 1.91; O 0.39 0.70 -2.69; Ga -1.61 -2.32 0.63; Zn 2.80 -0.88 0.69; O 2.84 -0.20 -1.16; O -2.33 1.89 1.24; O 2.45 2.29 0.01; Zn 0.50 -3.22 -1.10", "formation_energy_eV": {"r²SCAN": 0.23, "HSE06": 0.08, "DD-PBE0": -0.4, "HISS": -0.09, "HSE06, relaxed": 0.05}, "notes": ["The film doesn't go back once this form is undone, but in r²SCAN stays 3.14 eV over where it began, which could hide a gain of its own."]}, {"hydrogen_is": "a hydroxyl", "hydrogen": [{"nearest_O_Å": 0.97, "next_O_Å": 2.2, "between_those_O_Å": 3.05, "nearest_O's_metals": "Ga at 1.98 Å (4 O), Ga at 2.08 Å (5 O)", "Bader_charge_e": 0.58}], "trapped_electrons": {"of_the_highest_filled_level": "Ga with 3 O has 22% (and gains 0.73 e), Ga with 4 O has 15% (and gains 0.47 e)", "closest_of_those_metals": "Ga–Ga at 2.51 Å, against 3.11 in the perfect film"}, "H's_wavenumbers_cm⁻¹": [3674, 1037, 629], "film's_change": {"furthest_move": "O by 2.67 Å", "move_over_0.5_Å": "4 O, 1 Zn and 2 Ga", "bonds_broken": "4 Ga–O and 1 Zn–O", "bonds_made": "1 Ga–O and 3 Zn–O"}, "atoms_within_3.5_Å_xyz": "H 0.00 0.00 0.00; O -0.01 0.20 -0.95; O -0.98 0.37 1.93; Ga 1.67 1.19 -1.26; Ga -1.97 0.73 -1.37; O -2.32 -0.96 -0.49; O 1.10 2.40 0.16; Zn -1.90 -1.44 1.46; O 0.21 -2.87 -0.87; Ga -1.39 -2.26 -1.44; O 1.82 0.65 2.35; O -2.06 2.24 -0.25; Ga -1.95 1.89 1.55; Ga 0.30 0.26 3.28; O -1.30 0.90 -3.09", "formation_energy_eV": {"r²SCAN": 0.47, "HSE06": 0.25, "DD-PBE0": -0.26, "HISS": -0.09, "HSE06, relaxed": 0.22}}], "that_level_with_the_lower_of_H⁻_and_a_hydroxyl_beside_two_trapped_electrons_eV": {"r²SCAN": 0.29, "HSE06": 0.09, "DD-PBE0": -0.39, "HISS": -0.08, "HSE06, relaxed": 0.07}, "methods_agree_on_that_one's_sign": false, "notes": ["The defect was undone at 58 minima of charge +1, and the film gained under 0.05 eV at each."], "run_times": ["rough r²SCAN relaxations of a search, in our DFT code, 172 runs (174 to 175 atoms): 52 to 2,976 s each on 4 vCPUs (AMD EPYC, Intel Xeon).", "r²SCAN single points at the search's sites, with the search for lower states, in our DFT code, 5 runs (175 atoms): 23 to 106 s each on one H100.", "r²SCAN relaxation and single point, in our DFT code, 13 runs (174 to 175 atoms): 160 to 478 s each on 8 vCPUs (AMD EPYC, Intel Xeon).", "single points in HSE06, DD-PBE0, HISS, with the search for lower states, in our DFT code, 25 runs (174 to 175 atoms): 39 to 76 s each on one H100.", "HSE06 relaxation and single point, in our DFT code, 10 runs (174 to 175 atoms): 21 to 39 s each on one H100.", "single points in r²SCAN, HSE06, DD-PBE0, HISS, with the search for lower states, in our DFT code (174 atoms): 127 s on one H100.", "single points in HSE06, with the search for lower states, in our DFT code (174 atoms): 41 s on one H100.", "the whole cell's rough r²SCAN force constants, by finite differences, in our DFT code, 22 runs (175 atoms): 131 to 200 s each on one H100.", "r²SCAN saddle search and single point, in our DFT code, 15 runs (175 atoms): 172 to 1,507 s each on 8 vCPUs (AMD EPYC, Intel Xeon).", "HSE06 saddle search and single point, in our DFT code, 15 runs (175 atoms): 25 to 66 s each on one H100.", "the molecule H₂ in each method, in our DFT code (2 atoms): 41 s on one H200.", "r²SCAN force constants by finite differences, in our DFT code, 11 runs (175 atoms): 320 to 1,402 s each on 8 vCPUs (AMD EPYC, Intel Xeon).", "single points in HSE06, DD-PBE0, HISS, with the search for lower states, in our DFT code, 2 runs (175 atoms): 1,521 to 1,623 s each on 16 vCPUs (AMD EPYC 9755).", "HSE06 relaxation and single point, in our DFT code, 2 runs (175 atoms): 887 to 963 s each on 16 vCPUs (AMD EPYC 9755)."]}